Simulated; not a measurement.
{"formula": "C7H7BrN2O", "space_group": "P2_1", "property": "relaxed structure and formation energy", "method": {"name": "r²SCAN+rVV10", "program": "dft", "known_error": "On molecular and organic crystals with hydrogen in our tests, none with a Hubbard U, it put 14 formation energies 0.1 eV per atom below their measured enthalpies, and made volumes 5% too small, on average. Its competing phases and elements may have used any of our builds. Put on one zero, their energies agreed within 0.13 meV per atom in nine of ten, but about one magnetic run in fifty ended in another state."}, "notes": ["The hull is built from a list of measured and predicted phases of these elements, in the same method. Most of those were relaxed by a learned potential and then loosely by DFT, which in a few left the potential's cell as it was.", "The formation energy leaves out zero-point energy, which matters with so much hydrogen, and in our tests those of compounds rich in N–H bonds lay 0.06 to 0.19 eV per atom below their measured enthalpies.", "The cohesive energy is relative to free atoms, and not to free molecules.", "An organic compound can lie far above the hull and still keep, since its bonds change only over high barriers.", "The groups are judged by their atoms' distances, and leave out bonds to metals.", "A label such as C1 counts that element's sites, in the structure's order.", "The formation energy is relative to graphite, H₂ molecules, O₂ molecules, N₂ molecules and solid Br₂.", "Our list of phases has no other structure of this formula, so none was compared.", "In a crystal of molecules, the gap in r²SCAN+rVV10 was typically 35 to 45% narrower than by G₀W₀ in our tests."], "values": {"formation_energy_eV_per_atom": -0.198, "energy_above_hull_meV_per_atom": 225, "cohesive_energy_eV_per_atom": 4.88, "band_gap_eV": 3.8, "gap_is_direct": false, "least_direct_gap_eV": 4.0, "density_g_per_cm3": 1.91, "volume_Å3_per_atom": 10.41, "magnetic_order": "none", "covalent_groups_of_non_metals_per_formula_unit": {"C7H7BrN2O": 1}, "dimensions_of_bonding": 0, "is_polar": true, "nearest_neighbours_Å": {"H–N": 1.01, "C–H": 1.08, "C–O": 1.25, "C–C": 1.39, "C–Br": 1.9}, "neighbours": {"C1, C2, C6 and C7": "1 H at 1.08 Å and 2 C at 1.39 to 1.40 Å (C–C–C 119 to 121°)", "C3": "2 C at 1.39 Å (121° apart) and 1 Br at 1.90 Å", "C4": "1 O at 1.25 Å and 2 N at 1.34 and 1.36 Å", "C5": "2 C at 1.39 and 1.40 Å and 1 N at 1.41 Å", "H1, H2, H5 and H7": "1 C at 1.08 Å", "H3, H4 and H6": "1 N at 1.01 to 1.02 Å, facing 1 O at 1.90 to 1.97 Å (N–H···O 145 to 172°)", "O": "1 C at 1.25 Å", "N1": "2 H at 1.01 Å (120° apart) and 1 C at 1.34 Å", "N2": "1 H at 1.02 Å and 2 C at 1.36 and 1.41 Å (C–N–C 125°)", "Br": "1 C at 1.90 Å"}, "lowest_mixture_of_other_formulas": [{"formula": "C", "share_of_atoms": 0.361}, {"formula": "NH4Br", "space_group": "P-43m", "share_of_atoms": 0.333, "formation_energy_eV_per_atom": -0.6, "structure_is_from": "the Materials Project"}, {"formula": "NH4CH2O2N", "space_group": "Ibam", "share_of_atoms": 0.306, "formation_energy_eV_per_atom": -0.731, "structure_is_from": "the Materials Project"}], "energy_above_that_mixture_meV_per_atom": 225}, "measured": ["Measured at 150 K: a = 4.603 Å, b = 5.391 Å, c = 15.944 Å and β = 97.99° (Acta Crystallographica E, 2010; COD 2228023). The relaxed volume is 4.4% smaller. In the measured cell, the relaxed fractional coordinates put every atom but H within 0.16 Å of its measured place, and every H within 0.40 Å. A measured place of H is often rough, above all where it was found with X-rays, which hardly see H and put it too near the atom that it is bonded to.", "Measured: volume 10.89 Å³/atom (150 K, diffraction)."], "structure": {"cell": {"a": 4.577, "b": 5.312, "c": 15.518, "beta": 96.89}, "sites": [["C", "2a", -0.001, 0, 0.2569], ["C", "2a", 0.0784, 0.8376, 0.1936], ["C", "2a", 0.1482, 0.9889, 0.3401], ["C", "2a", 0.2214, 0.3655, 0.0922], ["C", "2a", 0.3041, 0.6633, 0.2141], ["C", "2a", 0.3737, 0.8177, 0.3617], ["C", "2a", 0.4499, 0.6543, 0.2983], ["H", "2a", -0.0326, 0.8499, 0.128], ["H", "2a", 0.1776, 0.6339, 0.7589], ["H", "2a", 0.2355, 0.0995, 0.9985], ["H", "2a", 0.3793, 0.9734, 0.8472], ["H", "2a", 0.3752, 0.0187, 0.6854], ["H", "2a", 0.4196, 0.7073, 0.954], ["H", "2a", 0.4877, 0.8094, 0.4269], ["O", "2a", 0.0533, 0.8766, 0.9129], ["N", "2a", 0.358, 0.2194, 0.0389], ["N", "2a", 0.4003, 0.5019, 0.1513], ["Br", "2a", 0.0425, 0.2144, 0.4264]], "relaxed_in": "r²SCAN+rVV10", "before_relaxation": {"source": "a measured one from the Crystallography Open Database", "space_group": "P2_1", "cell": {"a": 4.603, "b": 5.391, "c": 15.944, "beta": 97.99}, "sites": [["C", "2a", 0.0192, 0, 0.2584], ["C", "2a", 0.096, 0.8465, 0.1952], ["C", "2a", 0.1548, 0.9716, 0.3407], ["C", "2a", 0.2229, 0.3825, 0.0938], ["C", "2a", 0.3105, 0.6657, 0.2155], ["C", "2a", 0.367, 0.7938, 0.3616], ["C", "2a", 0.4445, 0.6409, 0.2985], ["H", "2a", 0.0049, 0.8642, 0.1397], ["H", "2a", 0.1232, 0.6217, 0.7546], ["H", "2a", 0.2282, 0.1713, 0.9985], ["H", "2a", 0.3984, 0.9956, 0.8455], ["H", "2a", 0.412, 0.0203, 0.6881], ["H", "2a", 0.4474, 0.7039, 0.9509], ["H", "2a", 0.457, 0.7766, 0.4172], ["O", "2a", 0.0499, 0.8947, 0.9116], ["N", "2a", 0.3539, 0.2429, 0.0399], ["N", "2a", 0.4049, 0.5109, 0.1521], ["Br", "2a", 0.0496, 0.1848, 0.4266]]}}, "notes_on_the_results": {"notes": ["DFT reaches this structure both by itself and after a learned potential has taken the relaxation's first steps. No distortion of lower symmetry was looked for, except any that an order of spins or orbitals brings, so the crystal may be unstable against one.", "The strongest bonds, judged by their lengths, form separate C₇H₇ON₂Br groups, and the shortest contact between those is H–O at 1.90 Å. Between atoms other than H it is O–N at 2.83 Å.", "No moments survive from a start with parallel spins.", "The band gap is indirect, from the zone-boundary point k = (0.5, 0, −0.5) to a point near k = (0, 0.47, 0.5). The least direct gap lies at a point near k = (0.02, 0.43, −0.16). Here k is in the reciprocal axes of the conventional cell."]}, "run_times": {"relaxation_and_ground_state": ["The learned potential PET-MAD, first guess at the structure, which DFT may not use (36 atoms): 18 s on 4 vCPUs (AMD EPYC).", "r²SCAN+rVV10 single point, 2 runs (36 atoms, 24 k-points, spin-polarised): 12 to 22 s each on 16 vCPUs (Intel Xeon).", "r²SCAN+rVV10 relaxation, 4 runs (36 atoms): from 12 s (18 k-points, 4 steps) to 41 s (24 k-points, 12 steps) on 16 vCPUs (Intel Xeon), summing to 1.8 min.", "r²SCAN+rVV10 single point with band energies, 3 runs (36 atoms, 24 k-points): from 19 s (bands at 70 k-points) to 23 s (bands at 33 k-points) on 16 vCPUs, summing to 63 s.", "Together these used 56 vCPU-minutes."]}}